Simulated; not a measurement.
{"formula": "Sr2Zn5Si3", "space_group": "P4mm", "property": "relaxed structure and formation energy", "method": {"name": "r²SCAN", "program": "dft", "known_error": "On alloys and other crystals with few anions or none in our tests, it missed measured formation enthalpies by 0.05 eV per atom and volumes by 1.5% on average. Its competing phases and elements may have used any of our builds. Put on one zero, their energies agreed within 0.13 meV per atom in nine of ten, but about one magnetic run in fifty ended in another state."}, "notes": ["A learned potential took the relaxation's first steps, and DFT finished it. No distortion of lower symmetry was looked for, except any that an order of spins or orbitals brings, so the crystal may be unstable against one.", "The hull is built from a list of measured and predicted phases of these elements, in the same method. Most of those were relaxed by a learned potential and then loosely by DFT, which in a few left the potential's cell as it was.", "The states at the Fermi level are averaged over about 0.1 eV.", "A label such as Sr1 counts that element's sites, in the structure's order.", "The formation energy is relative to fcc Sr (ferromagnetic in r²SCAN, unlike the real metal; the moments lower that metal by about 8 meV per Sr atom), hcp Zn and diamond Si.", "Our list of phases has no other structure of this formula, so none was compared.", "The relaxed crystal is itself among the listed phases, one from the Materials Project."], "structure": {"cell": {"a": 4.244, "c": 10.594}, "sites": [["Sr", "1a", 0, 0, 0], ["Sr", "1b", 0.5, 0.5, 0.4931], ["Zn", "1a", 0, 0, 0.6123], ["Zn", "2c", 0.5, 0, 0.2447], ["Zn", "2c", 0.5, 0, 0.7501], ["Si", "1a", 0, 0, 0.3778], ["Si", "1b", 0.5, 0.5, 0.1116], ["Si", "1b", 0.5, 0.5, 0.8832]], "relaxed_in": "r²SCAN", "before_relaxation": {"source": "a calculated one from the Materials Project", "space_group": "P4mm", "cell": {"a": 4.243, "c": 10.621}, "sites": [["Sr", "1a", 0, 0, 0], ["Sr", "1b", 0.5, 0.5, 0.4922], ["Zn", "1a", 0, 0, 0.6119], ["Zn", "2c", 0.5, 0, 0.2442], ["Zn", "2c", 0.5, 0, 0.7502], ["Si", "1a", 0, 0, 0.377], ["Si", "1b", 0.5, 0.5, 0.1112], ["Si", "1b", 0.5, 0.5, 0.8843]]}}, "values": {"formation_energy_eV_per_atom": -0.359, "energy_above_hull_meV_per_atom": 4, "cohesive_energy_eV_per_atom": 2.85, "band_gap_eV": 0.0, "states_at_fermi_level_per_eV_per_atom": 0.25, "unenhanced_sommerfeld_coefficient_mJ_per_K2_per_mol_of_atoms": 0.59, "density_g_per_cm3": 5.1, "volume_Å3_per_atom": 19.08, "magnetic_order": "none", "dimensions_of_bonding": 3, "is_polar": true, "nearest_neighbours_Å": {"Si–Si": 2.42, "Zn–Si": 2.48, "Sr–Si": 3.23}, "neighbours": {"Sr1": "8 Si (4 at 3.23 and 4 at 3.25 Å) and 8 Zn (4 at 3.35 and 4 at 3.39 Å)", "Sr2": "4 Si at 3.24 Å and 12 Zn (4 at 3.26, 4 at 3.38 and 4 at 3.45 Å)", "Zn1": "1 Si at 2.48 Å, 4 Zn at 2.58 Å and 4 Sr at 3.26 Å", "Zn2": "4 Si at 2.55 Å, 4 Zn at 3.00 Å and 4 Sr (2 at 3.35 and 2 at 3.38 Å)", "Zn3": "2 Si at 2.55 Å, 6 Zn (2 at 2.58 and 4 at 3.00 Å) and 4 Sr (2 at 3.39 and 2 at 3.45 Å)", "Si1": "5 Zn (1 at 2.48 and 4 at 2.55 Å) and 4 Sr at 3.24 Å", "Si2 and Si3": "1 Si at 2.42 Å, 4 Zn at 2.55 Å and 4 Sr at 3.23 to 3.25 Å"}, "lowest_mixture_of_other_formulas": [{"formula": "SrZn2Si2", "space_group": "I4/mmm", "share_of_atoms": 0.453, "formation_energy_eV_per_atom": -0.361, "structure_is_by_analogy": true}, {"formula": "Sr4Zn51", "space_group": "R-3", "share_of_atoms": 0.28, "formation_energy_eV_per_atom": -0.219, "structure_is_from": "the Materials Project"}, {"formula": "Sr3Zn2Si4", "space_group": "C2/m", "share_of_atoms": 0.267, "formation_energy_eV_per_atom": -0.518, "structure_is_from": "Alexandria"}], "energy_above_that_mixture_meV_per_atom": 4}, "notes_on_the_results": {"notes": ["No lower state came from starting with parallel spins."]}, "run_times": {"relaxation_and_ground_state": ["r²SCAN single point, 5 runs (10 atoms): from 10 s (196 k-points, light settings) to 16 s (196 k-points, spin-polarised, light settings) on 4 vCPUs (AMD EPYC), summing to 71 s.", "r²SCAN relaxation (10 atoms, 196 k-points, 5 steps): 19 s on 4 vCPUs (AMD EPYC).", "r²SCAN single point with band energies (10 atoms, 256 k-points, bands at 115 k-points): 13 s on 16 vCPUs (AMD EPYC).", "Together these used 9.5 vCPU-minutes."]}}